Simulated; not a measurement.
{"step": "SiFI* → SiI* + F*", "face": "CsCl-type RuSi(110)", "about": "Part of a network of reactions for the thermal atomic layer deposition of RuSi on itself. The slab was cut from the crystal at rev-vdW-DF2's lattice (a = 2.931 Å), and is 6.3 Å thick, with its lowest 50% of atoms held and Ru and Si outermost. In rev-vdW-DF2 it had the lowest surface energy of 8 endings of 5 low-index faces that aren't polar, each in its smallest cell, at chemical potentials midway between those of the film's equilibria with its two neighbouring solids. In rev-vdW-DF2's tests of this slab with Cl, CO and an adatom, a finer k-mesh than the energies' moved an energy of adsorption by up to 0.03 eV (1.5%), a wider cell (where the site was the same) by 0.02 eV (1.1%), and more held layers by 0.04 eV (2.2%), where the percentages are of those energies' mean size. The film is taken to be this form of the crystal, though it may grow in another, or be amorphous.", "method": "Plane-wave PAW DFT in our DFT code. rev-vdW-DF2 made the structures and vibrations, from starts that learned potentials proposed, and r²SCAN+rVV10, optB88-vdW and RPBE are single points on those structures. optB88-vdW is close kin to rev-vdW-DF2, so their agreement shows little, and RPBE has no dispersion, so it binds large fragments too weakly. A star marks what is adsorbed. Each fragment is alone in its cell on a clean face, where a film that grows is crowded and rough. Energies are electronic, with no zero-point energy unless they say so. The slab is Ru32Si32, with its lowest 32 atoms held, in a cell of 0.97 nm² by 22.5 Å, with a dipole correction. Its k-mesh is 2×2 shifted for structures and 3×3 for energies, which are extrapolated from a Gaussian smearing of 0.2 eV. Each energy had a search for lower electronic states. rev-vdW-DF2's also tested for a magnet, and the other methods have spin only where it found one. Wavenumbers are with the slab held still, so by the reduced mass the stretch of a bond to one of its atoms is too low, by up to about half where that atom is much the lighter. Reactants and products are each at their lowest found, and apart, from runs that aren't among those timed here. Atoms count as bonded within 1.22 times the sum of their covalent radii plus 0.1 Å, and hollows of different stacking aren't told apart.", "search": "The learned potential PET-MAD began 18 scans and 40 guesses with the bonds half made, and refined the lowest, which it also tried at 24 other places. Another learned potential climbed from 32 copies of the lowest tops. DFT tried 1 of the lowest paths, and a lower one may exist. Moves between sites and conformers are taken to be faster than the step. One calculator jumped between all these structures, which is the likely cause of any warning on its trajectory's energy.", "known_errors": ["Against 15 barriers of small molecules on Ru, Rh, Ir and NiAl, derived from measurements (three are those of functionals that match molecular beams, one of them RPBE), the mean absolute error was 0.41 eV (46% of the mean size) in rev-vdW-DF2, 0.50 (55%) in r²SCAN+rVV10, 0.35 (39%) in optB88-vdW and 0.16 (18%) in RPBE. On average rev-vdW-DF2 put the 7 from the gas 0.56 eV (77%) too low, the 5 splittings on the surface 0.29 eV (31%) too low and the 3 recombinations 0.28 eV (22%) too high. In rev-vdW-DF2, 29 differences between them of over 0.2 eV (0.87 on average) were 58% off, and 86% had the right sign. So rev-vdW-DF2 missed our pass mark (0.2 eV and 25%, with differences under 50% off and 85% right in sign). RPBE met it. Trends between faces are barely tested. No measured case had a halogen, a precursor or a large ligand, or was on Mo or a silicide.", "A random 162 steps were searched again on PET-MAD alone, about three times as hard and from another seed. In rev-vdW-DF2 its top was over 0.1 eV lower (about 14% of a typical barrier) in 24, and that much higher in 11. Only 10 of the lower ones were converged saddles that lead to the products, and those were at most 0.5 eV lower.", "As a test of the program alone, VASP made r²SCAN+rVV10 single points on the same structures for 1099 steps of smaller fragments without spin. Its barriers differed from our DFT code's by a mean 0.004 eV (0.6% of their mean size), and by at most 0.03."], "outcome": "The top is a saddle that was converged on DFT's forces, with a negative curvature along its mode. DFT relaxations from its two sides gave the structures before and after it. Those could stop at 0.05 eV/Å, so either may be a shelf and no true minimum.", "top_above_the_reactants_eV": {"rev-vdW-DF2": 0.73, "r²SCAN+rVV10": 0.83, "optB88-vdW": 0.66, "RPBE": 0.7, "range": "0.17 eV, 23% of their mean size (0.17 eV without RPBE)"}, "reaction_energy_eV": {"rev-vdW-DF2": 0.64, "r²SCAN+rVV10": 0.7, "optB88-vdW": 0.56, "RPBE": 0.52, "range": "0.18 eV, 30% of their mean size (0.14 eV without RPBE)", "signs": "agree"}, "rates": {"about": "By transition-state theory, at kT/h over the highest in free energy of the top and the two sides, with no tunnelling, diffusion or count of equivalent paths. Where two fragments meet, a constant is per site, and is to be multiplied by both coverages. The adsorbate's atoms vibrate harmonically on a rigid slab, with imaginary modes and those under 50 cm⁻¹ raised to that, which understates the entropy of what is loosely bound.", "°C": [200, 300, 400], "forward": {"rev-vdW-DF2_zero_point_change_to_the_top_eV": -0.02, "rev-vdW-DF2_prefactor_over_the_top_at_300_°C_per_s": "2.6e+12", "log10_rate_constant_per_s": {"rev-vdW-DF2": [4.9, 6.2, 7.1], "r²SCAN+rVV10": [3.8, 5.3, 6.4], "optB88-vdW": [5.5, 6.7, 7.6], "RPBE": [5.2, 6.5, 7.4], "range": [1.7, 1.4, 1.2], "range_without_RPBE": [1.7, 1.4, 1.2]}}, "backward": {"rev-vdW-DF2_zero_point_change_to_the_top_eV": -0.01, "rev-vdW-DF2_prefactor_over_the_top_at_300_°C_per_s": "2.3e+12", "log10_rate_constant_per_s": {"rev-vdW-DF2": [11.6, 11.8, 11.9], "r²SCAN+rVV10": [11.2, 11.4, 11.5], "optB88-vdW": [11.3, 11.5, 11.7], "RPBE": [10.6, 10.9, 11.1], "range": [1.0, 0.9, 0.8], "range_without_RPBE": [0.4, 0.4, 0.4]}}}, "in_rev-vdW-DF2": {"apart": {"SiFI*": "Si to 2 Ru and 2 Si", "F*": "F to 1 Si", "SiI*": "Si to 2 Ru and 2 Si"}, "along_the_path": {"before": {"eV_against_the_top_on_the_structures_mesh": -0.76, "parting_F1–Si2_Å": 1.62, "bonded": "Si to 2 Ru and 1 Si"}, "top": {"eV_against_the_top_on_the_structures_mesh": 0.0, "parting_F1–Si2_Å": 2.3, "bonded": "F to 1 Si; Si to 2 Ru and 2 Si"}, "after": {"eV_against_the_top_on_the_structures_mesh": -0.03, "parting_F1–Si2_Å": 2.74, "bonded": "F to 1 Si; Si to 2 Ru and 2 Si"}}, "at_the_top": {"bonds_to_the_slab_Å": {"F1–Si(s)": [1.72], "Si2–Ru(s)": [2.33, 2.33], "Si2–Si(s)": [2.7, 2.71]}, "own_bonds_Å": {"Si2–I3": 2.44}, "bader_charge_e": -0.32, "bader_charges_e": {"F1": -0.88, "Si2": 0.96, "I3": -0.41}, "work_function_eV": {"clean": 5.14, "with_it": 5.11}, "d_band_centre_of_the_bonded_atoms_when_clean_eV": -1.33, "largest_move_of_a_slab_atom_Å": 0.53, "wavenumbers_cm-1": "93i 25 27 106 144 176 239 464 493", "structure_Å": "F1 0.00 0.00 2.23; Si2 -1.84 1.30 1.75; I3 -2.49 1.75 4.06; Si(s) 0.13 -0.10 0.51; Si(s) -3.45 2.44 -0.09; Ru(s) -0.81 2.35 -0.07; Ru(s) -2.48 -0.02 -0.07"}}, "run_times": ["a search for a fragment's poses with the learned potential PET-MAD (67 atoms): 384 s on 16 vCPUs (Intel Xeon).", "a search for a step's saddles with the learned potential PET-MAD (67 atoms): 986 s on 16 vCPUs (AMD EPYC).", "rev-vdW-DF2 search for a saddle and its ends in our DFT code, with the learned potential PET-MAD choosing the steps (67 atoms): 296 s on 16 vCPUs (AMD EPYC).", "rev-vdW-DF2 relaxation of a slab in our DFT code (64 atoms): 22 s on 16 vCPUs (AMD EPYC).", "rev-vdW-DF2 single point on a slab in our DFT code, with a search for lower electronic states, 3 runs (64 to 67 atoms): 13 to 439 s each on 16 vCPUs (AMD EPYC, Intel Xeon).", "r²SCAN+rVV10 single point on a slab in our DFT code, with a search for lower electronic states, 2 runs (64 to 67 atoms): 57 to 321 s each on 16 vCPUs (AMD EPYC, Intel Xeon).", "optB88-vdW single point on a slab in our DFT code, with a search for lower electronic states, 2 runs (64 to 67 atoms): 25 to 40 s each on 16 vCPUs (AMD EPYC, Intel Xeon).", "RPBE single point on a slab in our DFT code, with a search for lower electronic states, 2 runs (64 to 67 atoms): 15 to 20 s each on 16 vCPUs (AMD EPYC).", "searches for saddles and their ends with a learned potential, and not DFT (67 atoms): 5 s on one shared H100.", "rev-vdW-DF2 force constants of an adsorbate by finite differences in our DFT code (67 atoms): 473 s on 16 vCPUs (Intel Xeon)."]}